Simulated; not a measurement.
{"material": "amorphous SiO₂/largely crystalline HfO₂ with an oxide layer of 50% B and 50% Pa, at 3.6×10¹⁴ cations/cm²", "family": "thinner and thicker dipole layers between amorphous silica and largely crystalline hafnia", "design": {"dopant": "Pa", "codopant": "B", "share": 50, "cations": 4}, "added_cations_1e14_per_cm2": {"B": 1.81, "Pa": 1.81}, "method": "Learned potentials made this structure. NEP89 quenched the two films, and PET-MAD relaxed them, and then, with every mass set to 25 u, melted the middle of the stack at 5000 K, held it at 3200 K for 4.5 ps, cooled it to 1400 K in 9 ps and then to 100 K, and relaxed it. r²SCAN at 500 eV (PAW, Γ point, dipole correction) then relaxed it for up to 12 steps, towards 0.12 eV/Å. Atoms tagged 0 stayed where the potentials put them, and those tagged 2 moved as one body. The undoped stacks' and crystalline oxides' values were calculated beforehand in the DFT code, with the same PAW files. A threshold shift is the vacuum step of a blank, which is the same stack with a layer of HfO₂, less this stack's. The blank's layer has as many cations as this one. What HSE06 adds to the blank is taken from a blank with eight. No cell was tested for whether bonds still join the silica to the hafnia.", "check_against_measurements": "At this dose the method failed its check. With La, Al and Y, mean shifts from the blank were 0.165 V off, where predicting no shift gives 0.166, though the three came out in the measured order. From the stack with no layer, which wasn't the check's zero, they were 0.05 V off. The measured values were interpolated or scaled from other doses, and the other elements and quantities are unchecked at this one. No measured shift was compared for B. No measured shift was compared for Pa.", "limits": "There is no silicon channel, gate metal or fixed charge, and the layer was put at the interface by hand. The potentials have no explicit long-range electrostatics. PET-MAD's energies favour large dipoles more than r²SCAN's do, so it probably exaggerates differences between layers. The slab's free faces can set its gap. The melt's height is fixed by an assumed volume for each oxide, which the added thickness mostly repeats.", "note": "This is one small glass. Its step scatters from glass to glass by 0.6 to 1.2 V, depending on the layer, so only the mean of many is a prediction. A state's shares are as the DFT code divides it among the atoms, and another division would give other shares.", "zero_of_the_shifts": "The blank only adds HfO₂ to HfO₂, which should shift nothing, yet its vacuum step lies 0.21 ± 0.05 V from that of the stack with no layer, for an unknown cause. So the zero of these shifts is unsure by about that much, and those from the blank were mostly more negative than the measured ones.", "threshold_shift_of_all_cells_V": {"mean": -0.231, "standard_error": 0.065, "cells": 126, "mean_from_the_stack_with_no_layer": -0.014}, "r2SCAN": {"vacuum_step_hafnia_less_silica_eV": -1.387, "slab_gap_eV": 2.589, "highest_filled_state_shares": {"Si": 0.0, "O": 0.94, "Hf": 0.06, "Pa": 0.01, "B": 0.0}, "lowest_empty_state_shares": {"Si": 0.0, "O": 0.09, "Hf": 0.01, "Pa": 0.9, "B": 0.0}, "threshold_shift_V": -0.054, "largest_force_left_eV_per_angstrom": 0.117, "dopants": {"B": {"effective_coordination_number": 2.99, "oxygen_bond_angstrom": 1.371, "share_of_its_oxygens_on_Si": 0.83, "share_of_its_oxygens_on_Hf": 0.33}, "Pa": {"effective_coordination_number": 4.21, "oxygen_bond_angstrom": 2.101, "share_of_its_oxygens_on_Si": 0.11, "share_of_its_oxygens_on_Hf": 0.89}}, "Si_O_Si_bridges": 42, "oxygens_on_one_Si": 12, "O_O_bonds": 0}, "structure_from_the_learned_potentials": {"cell_angstrom": [10.5, 10.5, 28.0], "elements": "Si Si Si O O Si O Si O O O O O Si O Si O Si O O O Si O O Si O O O O O Si Si Si O Si Si O Si O O O O Si O Si O O O O O Si Si O O O Si Si O O O Si O O Si O O O O O O O O O O Hf O Hf Hf Hf O O Hf O O O O O O Hf Hf O Hf Hf O O Hf Hf O O Hf Hf Hf O O O Hf O Hf O Hf Hf O O O O O Hf O O Hf O O O O O O O O O O Hf O O O O O Hf O O Hf O O O Hf O O O Pa B O B O O Pa O O", "tags": "011111111000010101011101111100100011001111100111110000000001000010010111211122221121122112212122121221212111221211121122111121211211222121222221111111111111", "positions_angstrom": [[6.223, 4.49, 6.668], [5.434, 4.388, 9.498], [9.03, 2.34, 11.028], [4.913, 5.006, 15.304], [9.171, 8.594, 12.387], [2.559, 5.397, 9.881], [1.166, 4.833, 9.324], [0.247, 8.271, 12.791], [1.625, 3.4, 12.143], [4.187, 0.811, 6.017], [7.568, 8.087, 6.119], [6.368, 3.982, 8.196], [7.666, 4.291, 5.92], [3.268, 5.212, 15.252], [9.73, 7.758, 7.6], [3.407, 10.491, 11.513], [4.166, 2.169, 8.211], [6.334, 3.051, 12.182], [9.373, 4.705, 7.854], [7.933, 2.984, 12.007], [2.16, 0.817, 12.053], [1.137, 1.932, 12.603], [4.89, 8.663, 6.472], [1.18, 1.855, 14.207], [6.016, 0.04, 12.424], [5.977, 5.798, 10.013], [8.42, 6.854, 10.376], [6.753, 10.355, 10.972], [3.679, 10.112, 8.311], [10.27, 10.38, 7.328], [7.448, 0.131, 9.534], [9.988, 9.17, 8.342], [6.169, 7.696, 6.928], [6.127, 0.39, 8.493], [6.832, 7.131, 9.947], [8.1, 7.4, 11.93], [9.416, 6.224, 5.57], [9.2, 7.764, 6.065], [9.687, 3.552, 10.228], [3.846, 4.652, 9.216], [2.965, 9.203, 10.702], [0.913, 7.897, 11.383], [1.831, 8.274, 10.094], [8.571, 9.499, 9.019], [10.389, 3.931, 8.867], [4.496, 9.978, 12.58], [8.378, 1.428, 9.848], [5.655, 3.369, 10.74], [2.55, 6.972, 9.48], [5.845, 1.627, 12.721], [9.216, 4.729, 6.224], [3.746, 9.859, 6.691], [6.428, 7.874, 8.551], [5.076, 3.48, 6.062], [2.205, 9.547, 6.15], [0.645, 10.102, 5.994], [0.906, 2.618, 6.325], [0.977, 9.071, 8.962], [0.717, 1.18, 5.522], [6.593, 7.867, 11.425], [3.995, 2.358, 6.591], [5.842, 6.102, 6.63], [2.51, 2.918, 6.199], [4.596, 0.791, 8.974], [4.234, 0.966, 10.505], [0.59, 2.769, 7.945], [10.373, 3.712, 5.648], [10.176, 1.607, 11.934], [10.183, 8.895, 5.299], [0.441, 7.05, 13.872], [2.749, 4.251, 16.47], [8.169, 6.343, 13.122], [9.68, 4.517, 20.878], [6.811, 3.713, 15.55], [9.223, 6.288, 14.828], [2.738, 9.908, 15.705], [0.931, 0.382, 21.172], [6.18, 8.29, 22.268], [2.676, 3.044, 22.271], [6.18, 9.764, 20.879], [5.286, 3.088, 17.912], [1.41, 0.969, 15.896], [6.179, 1.792, 20.686], [0.109, 9.861, 16.251], [5.946, 6.703, 17.366], [4.428, 1.747, 22.644], [0.929, 1.752, 22.644], [8.039, 0.29, 16.74], [6.404, 1.307, 18.177], [9.679, 3.046, 22.271], [2.681, 9.767, 20.885], [9.634, 6.185, 18.109], [6.176, 3.042, 22.27], [10.334, 1.946, 16.816], [0.93, 7.0, 22.644], [9.682, 8.294, 22.273], [3.652, 9.998, 17.628], [2.68, 1.794, 20.685], [2.847, 1.477, 17.242], [4.429, 0.38, 21.17], [4.427, 5.628, 21.164], [9.451, 10.023, 17.956], [6.182, 7.04, 20.682], [7.816, 2.884, 17.914], [7.925, 1.747, 22.642], [3.226, 3.362, 18.136], [0.724, 9.444, 13.798], [10.227, 2.608, 18.756], [7.93, 6.997, 22.637], [0.929, 5.633, 21.168], [6.61, 4.714, 17.554], [0.925, 4.194, 22.697], [8.654, 8.188, 18.264], [0.398, 0.533, 18.943], [1.465, 3.285, 19.001], [4.428, 4.188, 22.692], [8.926, 3.276, 15.926], [0.987, 6.084, 19.017], [9.685, 1.796, 20.687], [2.68, 8.292, 22.271], [4.039, 5.326, 18.851], [2.717, 4.731, 13.814], [8.2, 5.558, 16.483], [2.108, 8.506, 17.631], [7.928, 4.19, 22.693], [7.786, 5.648, 19.024], [9.682, 9.767, 20.884], [8.503, 8.292, 15.21], [7.827, 0.214, 19.135], [6.178, 4.514, 20.879], [2.769, 6.896, 18.627], [6.884, 9.883, 13.581], [4.431, 6.995, 22.637], [2.678, 7.044, 20.684], [9.69, 7.046, 20.685], [9.934, 4.279, 17.662], [7.928, 5.629, 21.166], [4.318, 8.344, 18.866], [2.676, 4.516, 20.882], [7.929, 0.378, 21.171], [4.432, 9.437, 22.696], [7.928, 9.439, 22.696], [0.932, 9.442, 22.701], [1.431, 8.218, 15.57], [5.893, 4.116, 13.327], [0.023, 6.988, 16.461], [2.715, 5.355, 11.515], [6.437, 8.203, 18.525], [5.892, 4.245, 14.679], [9.831, 4.413, 14.687], [2.347, 4.501, 12.513], [8.73, 1.705, 14.582], [2.856, 6.732, 15.648], [8.675, 10.19, 14.659], [5.646, 9.94, 17.206], [4.579, 0.656, 19.06]]}, "structure_after_r2SCAN": {"cell_angstrom": [10.5, 10.5, 28.0], "elements": "Si Si Si O O Si O Si O O O O O Si O Si O Si O O O Si O O Si O O O O O Si Si Si O Si Si O Si O O O O Si O Si O O O O O Si Si O O O Si Si O O O Si O O Si O O O O O O O O O O Hf O Hf Hf Hf O O Hf O O O O O O Hf Hf O Hf Hf O O Hf Hf O O Hf Hf Hf O O O Hf O Hf O Hf Hf O O O O O Hf O O Hf O O O O O O O O O O Hf O O O O O Hf O O Hf O O O Hf O O O Pa B O B O O Pa O O", "tags": "011111111000010101011101111100100011001111100111110000000001000010010111211122221121122112212122121221212111221211121122111121211211222121222221111111111111", "positions_angstrom": [[6.223, 4.49, 6.668], [5.369, 4.32, 9.459], [8.984, 2.336, 11.027], [4.806, 4.402, 15.407], [9.149, 8.275, 12.3], [2.55, 5.329, 9.885], [1.125, 4.82, 9.381], [0.234, 8.0, 12.706], [1.73, 3.208, 12.068], [4.187, 0.811, 6.017], [7.568, 8.087, 6.119], [6.368, 3.982, 8.196], [7.666, 4.291, 5.92], [3.155, 4.616, 15.342], [9.73, 7.758, 7.6], [3.355, 10.383, 11.418], [4.166, 2.169, 8.211], [6.297, 2.937, 12.104], [9.373, 4.705, 7.854], [7.899, 3.003, 12.008], [1.998, 0.589, 11.841], [1.127, 1.774, 12.505], [4.89, 8.663, 6.472], [1.275, 1.577, 14.09], [5.954, -0.113, 12.368], [5.788, 5.777, 9.956], [8.338, 6.652, 10.218], [6.676, 10.157, 10.917], [3.679, 10.112, 8.311], [10.27, 10.38, 7.328], [7.413, 0.077, 9.536], [9.988, 9.17, 8.342], [6.169, 7.696, 6.928], [6.127, 0.39, 8.493], [6.752, 7.031, 9.898], [8.09, 7.094, 11.805], [9.416, 6.224, 5.57], [9.2, 7.764, 6.065], [9.632, 3.522, 10.19], [3.774, 4.526, 9.187], [3.049, 9.053, 10.611], [0.95, 7.762, 11.305], [1.853, 8.192, 10.022], [8.571, 9.499, 9.019], [10.389, 3.931, 8.867], [4.4, 9.94, 12.551], [8.275, 1.392, 9.918], [5.642, 3.273, 10.663], [2.558, 6.883, 9.412], [5.9, 1.483, 12.634], [9.216, 4.729, 6.224], [3.746, 9.859, 6.691], [6.428, 7.874, 8.551], [5.076, 3.48, 6.062], [2.205, 9.547, 6.15], [0.645, 10.102, 5.994], [0.906, 2.618, 6.325], [0.977, 9.071, 8.962], [0.717, 1.18, 5.522], [6.597, 7.675, 11.42], [3.995, 2.358, 6.591], [5.842, 6.102, 6.63], [2.51, 2.918, 6.199], [4.596, 0.791, 8.974], [4.194, 0.93, 10.498], [0.59, 2.769, 7.945], [10.373, 3.712, 5.648], [10.139, 1.586, 11.88], [10.183, 8.895, 5.299], [0.411, 6.723, 13.735], [2.6, 3.487, 16.358], [8.185, 5.934, 12.884], [9.532, 3.833, 20.592], [6.689, 3.09, 15.318], [9.129, 5.795, 14.645], [2.652, 9.246, 15.52], [0.783, -0.302, 20.885], [6.032, 7.606, 21.982], [2.528, 2.36, 21.984], [6.032, 9.08, 20.593], [5.151, 2.417, 17.67], [1.29, 0.379, 15.608], [6.032, 1.108, 20.399], [-0.01, 9.249, 16.114], [5.849, 6.089, 17.189], [4.28, 1.063, 22.357], [0.782, 1.068, 22.357], [7.984, -0.296, 16.557], [6.285, 0.682, 17.913], [9.532, 2.362, 21.984], [2.533, 9.083, 20.598], [9.479, 5.541, 17.918], [6.029, 2.358, 21.984], [10.266, 1.375, 16.515], [0.782, 6.316, 22.358], [9.535, 7.611, 21.986], [3.487, 9.367, 17.424], [2.532, 1.11, 20.399], [2.636, 0.804, 17.042], [4.282, -0.304, 20.884], [4.28, 4.945, 20.878], [9.319, 9.32, 17.796], [6.035, 6.356, 20.395], [7.701, 2.234, 17.665], [7.778, 1.063, 22.355], [3.074, 2.608, 18.059], [0.612, 9.181, 13.742], [10.036, 1.964, 18.461], [7.783, 6.313, 22.351], [0.781, 4.95, 20.881], [6.42, 4.075, 17.312], [0.778, 3.51, 22.411], [8.468, 7.499, 18.043], [0.235, -0.107, 18.691], [1.251, 2.651, 18.804], [4.28, 3.504, 22.405], [8.845, 2.762, 15.648], [0.853, 5.43, 18.74], [9.538, 1.112, 20.401], [2.533, 7.609, 21.984], [3.916, 4.638, 18.62], [2.693, 4.548, 13.805], [8.051, 4.95, 16.2], [1.861, 7.982, 17.563], [7.78, 3.506, 22.407], [7.647, 4.935, 18.769], [9.534, 9.083, 20.597], [8.37, 7.763, 14.995], [7.63, -0.535, 18.878], [6.031, 3.83, 20.592], [2.623, 6.213, 18.245], [6.748, 9.628, 13.512], [4.283, 6.311, 22.351], [2.531, 6.36, 20.397], [9.542, 6.362, 20.398], [9.796, 3.665, 17.39], [7.781, 4.945, 20.88], [4.163, 7.675, 18.57], [2.529, 3.832, 20.596], [7.782, -0.305, 20.884], [4.284, 8.753, 22.409], [7.78, 8.755, 22.41], [0.784, 8.758, 22.414], [1.273, 7.688, 15.517], [5.714, 3.938, 13.251], [-0.131, 6.404, 16.288], [2.715, 5.254, 11.522], [6.276, 7.606, 18.333], [5.756, 3.775, 14.594], [9.762, 3.931, 14.434], [2.376, 4.337, 12.48], [8.7, 1.176, 14.345], [2.722, 6.061, 16.011], [8.586, 9.676, 14.506], [5.511, 9.316, 17.007], [4.41, 0.063, 18.805]]}, "run_times": ["melt and quench of 2 cells with the learned potential PET-MAD, 64 runs (156 atoms): 2,902 to 4,770 s each on 4 vCPUs (AMD EPYC).", "r²SCAN relaxation, 127 runs (156 atoms): 248 to 3,036 s each on 16 vCPUs (AMD EPYC, Intel Xeon).", "HSE06 single point, 4 runs (156 atoms): 382 to 562 s each on 16 vCPUs (AMD EPYC)."]}